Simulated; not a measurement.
{"formula": "LaRu2GaC", "space_group": "Cmcm", "property": "orbital make-up of the electronic states", "method": {"name": "r²SCAN, with Löwdin's projections of the states", "program": "our DFT code", "known_error": "In our tests on 61 crystals, our DFT code and VASP agreed within 0.05 eV on a centre and 1 point on a share nine times in ten, but another choice of orbitals often changes a share by 10 to 60% of itself, and typically moves a centre by 0.1 eV, or by 0.3 for an early metal's d and 0.7 for a metal's p."}, "notes": ["Our DFT code projects the states on free atoms' orbitals, made orthogonal by Löwdin's method, and our own script averages over energy, so counts and shares are approximate.", "A shell's centre is the mean energy of the middle 80% of its filled states, over all its element's atoms, and its marks are the means around their 10% and 90% points. Its count includes its share of the bonds, so a formally empty shell has one too.", "Energies are from the Fermi level, and states are counted down to −12 eV, or −17 for La 5d, Ga 4s, Ga 4p and C 2p. A shell may have gaps between its marks, so its centre is a mean and needn't be a level. Weight in a distant band can pull a mark far out, and the centre too.", "Densities of states are of both spins, and are converged to about 5%, except beside narrow peaks and in dips. Those at the Fermi level are averaged over about 0.1 eV, so beside a steep edge they take in its tail.", "The rest of the states lies in shells that aren't named, such as most elements' outer s, or in no orbital, as between the atoms. Most metals' empty p shells aren't projected on, so their neighbours' counts and shares take in part of that weight.", "The d shell of La is wide enough to take in part of the neighbours' states, so its weight in the filled states and at the Fermi level can be too high.", "The f shell of La is empty in the free atom, so its count is mixed in from other states, and its weight in the filled states and at the Fermi level depends much on the projection."], "values": {"filled_shells": {"La 5d": {"electrons_per_atom": 2.0, "centre_eV": null, "lower_mark_eV": null, "upper_mark_eV": -0.4}, "La 4f": {"electrons_per_atom": 0.2, "centre_eV": -2.08, "lower_mark_eV": -5.9, "upper_mark_eV": -0.2}, "Ru 4d": {"electrons_per_atom": 7.2, "centre_eV": -2.59, "lower_mark_eV": -5.2, "upper_mark_eV": -0.6}, "Ga 4s": {"electrons_per_atom": 1.1, "centre_eV": -6.98, "lower_mark_eV": -7.7, "upper_mark_eV": -3.5}, "Ga 4p": {"electrons_per_atom": 2.2, "centre_eV": -2.79, "lower_mark_eV": -5.7, "upper_mark_eV": -0.7}, "C 2p": {"electrons_per_atom": 2.9, "centre_eV": -4.18, "lower_mark_eV": -5.2, "upper_mark_eV": -1.7}}, "states_at_the_fermi_level_per_eV_per_atom": 0.85, "mean_states_per_eV_per_atom_in_ranges_from_the_fermi_level": {"−1.5 to 0 eV": 0.8, "−0.3 to 0 eV": 0.78, "0 to 0.3 eV": 0.74, "0 to 1.5 eV": 0.46}, "shares_at_the_fermi_level_percent": {"Ru 4d": 61, "La 5d": 15, "Ga 4p": 10, "C 2p": 5, "La 4f": 2, "Ga 4s": 1, "the rest": 6}, "states_at_the_fermi_level_per_eV_per_atom_of_its_element": {"La 5d": 0.64, "La 4f": 0.095, "Ru 4d": 1.29, "Ga 4s": 0.043, "Ga 4p": 0.42, "C 2p": 0.22}}, "structure": {"cell": {"a": 4.134, "b": 11.117, "c": 7.283}, "sites": [["La", "4c", 0, 0.4483, 0.25], ["Ru", "8f", 0, 0.1629, 0.0593], ["Ga", "4c", 0, 0.7264, 0.25], ["C", "4a", 0, 0, 0]], "relaxed_in": "r²SCAN", "starting_structure": "a calculated one from the Alexandria database"}, "ground_state": {"method": "r²SCAN", "program": "our DFT code", "energy_above_hull_meV_per_atom": 0, "magnetic_order": "none"}, "notes_on_the_results": {"notes": ["Part of La 5d lies far down, among the s bands, which pull its lower mark down to −8.6 eV, and can pull its centre too, which comes out at −2.90 eV, so neither is given as a value.", "Within 1.5 eV of the Fermi level the density of states, per eV and atom and averaged over about 0.1 eV, is highest (1.03) at −1.20 eV. Within 1.5 eV of the Fermi level it is lowest (0.30) at +1.30 eV."]}, "run_times": {"this_property": ["Our DFT code, r²SCAN single point with density of states (10 atoms, 405 k-points, 2,601-point k-mesh for the density of states): 33 s on 16 vCPUs (AMD EPYC)."]}}